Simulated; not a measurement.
{"material": "amorphous Si₀.₆Hf₀.₄O₂ on GaN", "family": "amorphous insulators on GaN and silicon carbide", "design": {"channel": "GaN", "host": "Si", "guest": "Hf", "share": 0.4, "nitrogen": 0}, "what": "one periodic stack of amorphous Si₀.₆Hf₀.₄O₂ and GaN(0001), with two interfaces", "formula": "Ga120Hf15H18N120O85Si23", "method": "Quenched from the melt with the learned potential PET-MAD, and partly relaxed in r²SCAN with the channel's inner planes held. The barriers use this stack's line-up, HSE06 edges for the channel, and dielectric-dependent PBE0 edges for the vibrating glass. The channel is two mirrored halves, whose backs are capped with hydrogen and face each other across a gap.", "check_against_measurements": {"summary": "Barriers for holes were compared with 18 photoemission values from three groups, mostly of simple oxides on GaN. A change of insulator within one group's values was 0.63 eV off, against 1.03 eV for predicting no change, but among the metal oxides alone it was hardly better than predicting no change. Barriers for electrons failed the same check (1.6 eV off, no better than no change), and oxynitrides, the interface's own dipole and the other properties are unchecked.", "properties": {"barrier for holes": {"bar": "missed, with an error in a change of 0.63 eV, where 0.5 was allowed and predicting no change gives 1.03", "least_change_taken_as_resolved": "0.65 eV"}}, "failed": {"barrier for electrons": "an error in a change of 1.63 eV, against a bar of 0.50 and 1.60 for predicting no change"}}, "known_limit": "Against 12 measured cases on GaN and SiC, ten of this method's conduction edges were within about 0.8 eV, as often high as low. MgO's was about 3 eV too low, and that of an oxide of Al and Ti 1.5 eV too high. So a change in the barrier for electrons between insulators was no better than predicting none.", "caveats": ["By our own rule, a cell is partly crystallised if its cations' strongest Bragg peak is over half a perfect crystal's. Glassy ones have 0.15 to 0.4 of it, and some lie between.", "The hybrid's gaps of these glasses can miss those of real films by about 2 eV either way. Silica's is 9.9 eV against a measured 8.9 (Afanas'ev and Stesmans, 2000), and MgO's barriers on GaN are 2.3 eV for holes and 0.1 for electrons, against a measured 1.2 and 2.8 (Supardan and colleagues, 2019)."], "against_photoemission": "This very pair wasn't compared. In the check's SiO₂ on GaN, the barrier for holes is within 0.1 eV of the median of 2 series of measurements (whose values span 1.2 eV). This design may miss by another amount.", "quench_ps": 13.8, "partly_crystallised": false, "strongest_bragg_peak_of_the_cations": 0.217, "barriers_ev": {"electrons": 3.665, "holes": 1.161}, "r2scan_gap_at_one_k_point_ev": 1.789, "largest_force_left_ev_angstrom": 0.127, "structure_from_learned_potential": {"lattice_angstrom": [[9.567, 5.524, 0.0], [-9.567, 5.524, 0.0], [0.0, 0.0, 47.584]], "sites_fractional": [["Ga", 0.9966, 0.501, 0.5901], ["Ga", 0.1601, 0.8286, 0.5902], ["Ga", 0.9936, 0.9961, 0.5917], ["Ga", 0.1584, 0.3283, 0.5911], ["Ga", 0.3245, 0.6609, 0.5878], ["Ga", 0.3305, 0.1644, 0.5831], ["Ga", 0.4931, 0.4983, 0.5914], ["Ga", 0.6628, 0.8325, 0.5829], ["Ga", 0.4929, 0.9939, 0.5936], ["Ga", 0.6685, 0.3387, 0.592], ["Ga", 0.8323, 0.6652, 0.5843], ["Ga", 0.8283, 0.1675, 0.5899], ["N", 0.1596, 0.665, 0.5746], ["N", 0.331, 0.9975, 0.5764], ["N", 0.1609, 0.161, 0.5765], ["N", 0.3257, 0.4929, 0.5765], ["N", 0.4963, 0.8321, 0.5758], ["N", 0.4982, 0.3337, 0.5772], ["N", 0.6601, 0.6634, 0.5758], ["N", 0.8314, 0.999, 0.5757], ["N", 0.6578, 0.1639, 0.5787], ["N", 0.8295, 0.4964, 0.5739], ["N", 0.0003, 0.8385, 0.5756], ["N", 0.9958, 0.3331, 0.5763], ["Ga", 0.1645, 0.6659, 0.5347], ["Ga", 0.3333, 0.9979, 0.535], ["Ga", 0.1644, 0.1661, 0.5348], ["Ga", 0.3319, 0.4984, 0.5355], ["Ga", 0.498, 0.8337, 0.5345], ["Ga", 0.5022, 0.3351, 0.5352], ["Ga", 0.6651, 0.6649, 0.5341], ["Ga", 0.835, 0.0015, 0.5345], ["Ga", 0.6649, 0.1663, 0.5366], ["Ga", 0.8336, 0.4982, 0.5342], ["Ga", 0.0019, 0.8357, 0.5348], ["Ga", 0.9999, 0.3343, 0.5356], ["N", 0.0, 0.5, 0.5216], ["N", 0.1667, 0.8333, 0.5216], ["N", 0.0, 0.0, 0.5216], ["N", 0.1667, 0.3333, 0.5216], ["N", 0.3333, 0.6667, 0.5216], ["N", 0.3333, 0.1667, 0.5216], ["N", 0.5, 0.5, 0.5216], ["N", 0.6667, 0.8333, 0.5216], ["N", 0.5, 0.0, 0.5216], ["N", 0.6667, 0.3333, 0.5216], ["N", 0.8333, 0.6667, 0.5216], ["N", 0.8333, 0.1667, 0.5216], ["Ga", 0.0, 0.5, 0.4805], ["Ga", 0.1667, 0.8333, 0.4805], ["Ga", 0.0, 0.0, 0.4805], ["Ga", 0.1667, 0.3333, 0.4805], ["Ga", 0.3333, 0.6667, 0.4805], ["Ga", 0.3333, 0.1667, 0.4805], ["Ga", 0.5, 0.5, 0.4805], ["Ga", 0.6667, 0.8333, 0.4805], ["Ga", 0.5, 0.0, 0.4805], ["Ga", 0.6667, 0.3333, 0.4805], ["Ga", 0.8333, 0.6667, 0.4805], ["Ga", 0.8333, 0.1667, 0.4805], ["N", 0.1667, 0.6667, 0.467], ["N", 0.3333, 1.0, 0.467], ["N", 0.1667, 0.1667, 0.467], ["N", 0.3333, 0.5, 0.467], ["N", 0.5, 0.8333, 0.467], ["N", 0.5, 0.3333, 0.467], ["N", 0.6667, 0.6667, 0.467], ["N", 0.8333, 1.0, 0.467], ["N", 0.6667, 0.1667, 0.467], ["N", 0.8333, 0.5, 0.467], ["N", 0.0, 0.8333, 0.467], ["N", 1.0, 0.3333, 0.467], ["Ga", 0.1667, 0.6667, 0.4259], ["Ga", 0.3333, 1.0, 0.4259], ["Ga", 0.1667, 0.1667, 0.4259], ["Ga", 0.3333, 0.5, 0.4259], ["Ga", 0.5, 0.8333, 0.4259], ["Ga", 0.5, 0.3333, 0.4259], ["Ga", 0.6667, 0.6667, 0.4259], ["Ga", 0.8333, 1.0, 0.4259], ["Ga", 0.6667, 0.1667, 0.4259], ["Ga", 0.8333, 0.5, 0.4259], ["Ga", 0.0, 0.8333, 0.4259], ["Ga", 1.0, 0.3333, 0.4259], ["N", 0.0, 0.5, 0.4124], ["N", 0.1667, 0.8333, 0.4124], ["N", 0.0, 0.0, 0.4124], ["N", 0.1667, 0.3333, 0.4124], ["N", 0.3333, 0.6667, 0.4124], ["N", 0.3333, 0.1667, 0.4124], ["N", 0.5, 0.5, 0.4124], ["N", 0.6667, 0.8333, 0.4124], ["N", 0.5, 0.0, 0.4124], ["N", 0.6667, 0.3333, 0.4124], ["N", 0.8333, 0.6667, 0.4124], ["N", 0.8333, 0.1667, 0.4124], ["Ga", 0.0, 0.5, 0.3713], ["Ga", 0.1667, 0.8333, 0.3713], ["Ga", 0.0, 0.0, 0.3713], ["Ga", 0.1667, 0.3333, 0.3713], ["Ga", 0.3333, 0.6667, 0.3713], ["Ga", 0.3333, 0.1667, 0.3713], ["Ga", 0.5, 0.5, 0.3713], ["Ga", 0.6667, 0.8333, 0.3713], ["Ga", 0.5, 0.0, 0.3713], ["Ga", 0.6667, 0.3333, 0.3713], ["Ga", 0.8333, 0.6667, 0.3713], ["Ga", 0.8333, 0.1667, 0.3713], ["N", 0.1667, 0.6667, 0.3579], ["N", 0.3333, 1.0, 0.3579], ["N", 0.1667, 0.1667, 0.3579], ["N", 0.3333, 0.5, 0.3579], ["N", 0.5, 0.8333, 0.3579], ["N", 0.5, 0.3333, 0.3579], ["N", 0.6667, 0.6667, 0.3579], ["N", 0.8333, 1.0, 0.3579], ["N", 0.6667, 0.1667, 0.3579], ["N", 0.8333, 0.5, 0.3579], ["N", 0.0, 0.8333, 0.3579], ["N", 1.0, 0.3333, 0.3579], ["H", 0.3333, 1.0, 0.3364], ["H", 0.1667, 0.1667, 0.3364], ["H", 0.3333, 0.5, 0.3364], ["H", 0.5, 0.8333, 0.3364], ["H", 0.6667, 0.6667, 0.3364], ["H", 0.6667, 0.1667, 0.3364], ["H", 0.8333, 0.5, 0.3364], ["H", 0.0, 0.8333, 0.3364], ["H", 1.0, 0.3333, 0.3364], ["Ga", 0.0016, 0.5059, 0.9987], ["Ga", 0.1746, 0.837, 0.0012], ["Ga", 0.0003, 0.0021, 0.0028], ["Ga", 0.166, 0.3327, 0.002], ["Ga", 0.3307, 0.6649, 1.0], ["Ga", 0.3317, 0.1675, 0.9995], ["Ga", 0.5001, 0.5011, 0.007], ["Ga", 0.6654, 0.836, 0.9974], ["Ga", 0.5077, 0.0021, 0.0002], ["Ga", 0.6631, 0.3332, 0.9967], ["Ga", 0.8306, 0.6669, 0.0004], ["Ga", 0.8342, 0.1764, 0.999], ["N", 0.167, 0.6668, 0.0145], ["N", 0.3412, 0.0061, 0.0129], ["N", 0.1662, 0.1672, 0.015], ["N", 0.3324, 0.4983, 0.0146], ["N", 0.4984, 0.8293, 0.0131], ["N", 0.499, 0.3333, 0.0134], ["N", 0.6648, 0.6713, 0.014], ["N", 0.8307, 0.0037, 0.0121], ["N", 0.6688, 0.1746, 0.0137], ["N", 0.8309, 0.4991, 0.0117], ["N", 0.0021, 0.834, 0.0134], ["N", 0.0042, 0.3413, 0.0139], ["Ga", 0.1663, 0.6659, 0.0548], ["Ga", 0.335, 0.0009, 0.0543], ["Ga", 0.1672, 0.1671, 0.0554], ["Ga", 0.3319, 0.5, 0.0557], ["Ga", 0.4999, 0.8325, 0.0541], ["Ga", 0.5004, 0.3315, 0.0549], ["Ga", 0.6678, 0.6692, 0.0553], ["Ga", 0.832, 0.0008, 0.054], ["Ga", 0.6673, 0.1683, 0.0542], ["Ga", 0.8329, 0.4988, 0.0536], ["Ga", 0.0008, 0.8331, 0.0547], ["Ga", 0.0002, 0.3347, 0.0545], ["N", 0.0, 0.5, 0.068], ["N", 0.1667, 0.8333, 0.068], ["N", 0.0, 0.0, 0.068], ["N", 0.1667, 0.3333, 0.068], ["N", 0.3333, 0.6667, 0.068], ["N", 0.3333, 0.1667, 0.068], ["N", 0.5, 0.5, 0.068], ["N", 0.6667, 0.8333, 0.068], ["N", 0.5, 0.0, 0.068], ["N", 0.6667, 0.3333, 0.068], ["N", 0.8333, 0.6667, 0.068], ["N", 0.8333, 0.1667, 0.068], ["Ga", 0.0, 0.5, 0.1092], ["Ga", 0.1667, 0.8333, 0.1092], ["Ga", 0.0, 0.0, 0.1092], ["Ga", 0.1667, 0.3333, 0.1092], ["Ga", 0.3333, 0.6667, 0.1092], ["Ga", 0.3333, 0.1667, 0.1092], ["Ga", 0.5, 0.5, 0.1092], ["Ga", 0.6667, 0.8333, 0.1092], ["Ga", 0.5, 0.0, 0.1092], ["Ga", 0.6667, 0.3333, 0.1092], ["Ga", 0.8333, 0.6667, 0.1092], ["Ga", 0.8333, 0.1667, 0.1092], ["N", 0.1667, 0.6667, 0.1226], ["N", 0.3333, 1.0, 0.1226], ["N", 0.1667, 0.1667, 0.1226], ["N", 0.3333, 0.5, 0.1226], ["N", 0.5, 0.8333, 0.1226], ["N", 0.5, 0.3333, 0.1226], ["N", 0.6667, 0.6667, 0.1226], ["N", 0.8333, 1.0, 0.1226], ["N", 0.6667, 0.1667, 0.1226], ["N", 0.8333, 0.5, 0.1226], ["N", 0.0, 0.8333, 0.1226], ["N", 1.0, 0.3333, 0.1226], ["Ga", 0.1667, 0.6667, 0.1637], ["Ga", 0.3333, 1.0, 0.1637], ["Ga", 0.1667, 0.1667, 0.1637], ["Ga", 0.3333, 0.5, 0.1637], ["Ga", 0.5, 0.8333, 0.1637], ["Ga", 0.5, 0.3333, 0.1637], ["Ga", 0.6667, 0.6667, 0.1637], ["Ga", 0.8333, 1.0, 0.1637], ["Ga", 0.6667, 0.1667, 0.1637], ["Ga", 0.8333, 0.5, 0.1637], ["Ga", 0.0, 0.8333, 0.1637], ["Ga", 1.0, 0.3333, 0.1637], ["N", 0.0, 0.5, 0.1772], ["N", 0.1667, 0.8333, 0.1772], ["N", 0.0, 0.0, 0.1772], ["N", 0.1667, 0.3333, 0.1772], ["N", 0.3333, 0.6667, 0.1772], ["N", 0.3333, 0.1667, 0.1772], ["N", 0.5, 0.5, 0.1772], ["N", 0.6667, 0.8333, 0.1772], ["N", 0.5, 0.0, 0.1772], ["N", 0.6667, 0.3333, 0.1772], ["N", 0.8333, 0.6667, 0.1772], ["N", 0.8333, 0.1667, 0.1772], ["Ga", 0.0, 0.5, 0.2183], ["Ga", 0.1667, 0.8333, 0.2183], ["Ga", 0.0, 0.0, 0.2183], ["Ga", 0.1667, 0.3333, 0.2183], ["Ga", 0.3333, 0.6667, 0.2183], ["Ga", 0.3333, 0.1667, 0.2183], ["Ga", 0.5, 0.5, 0.2183], ["Ga", 0.6667, 0.8333, 0.2183], ["Ga", 0.5, 0.0, 0.2183], ["Ga", 0.6667, 0.3333, 0.2183], ["Ga", 0.8333, 0.6667, 0.2183], ["Ga", 0.8333, 0.1667, 0.2183], ["N", 0.1667, 0.6667, 0.2318], ["N", 0.3333, 1.0, 0.2318], ["N", 0.1667, 0.1667, 0.2318], ["N", 0.3333, 0.5, 0.2318], ["N", 0.5, 0.8333, 0.2318], ["N", 0.5, 0.3333, 0.2318], ["N", 0.6667, 0.6667, 0.2318], ["N", 0.8333, 1.0, 0.2318], ["N", 0.6667, 0.1667, 0.2318], ["N", 0.8333, 0.5, 0.2318], ["N", 0.0, 0.8333, 0.2318], ["N", 1.0, 0.3333, 0.2318], ["H", 0.3333, 1.0, 0.2532], ["H", 0.1667, 0.1667, 0.2532], ["H", 0.3333, 0.5, 0.2532], ["H", 0.5, 0.8333, 0.2532], ["H", 0.6667, 0.6667, 0.2532], ["H", 0.6667, 0.1667, 0.2532], ["H", 0.8333, 0.5, 0.2532], ["H", 0.0, 0.8333, 0.2532], ["H", 1.0, 0.3333, 0.2532], ["Hf", 0.8818, 0.8414, 0.9393], ["Hf", 0.7796, 0.3754, 0.7294], ["O", 0.4473, 0.944, 0.6303], ["O", 0.9684, 0.1832, 0.6738], ["O", 0.6871, 0.8443, 0.9567], ["O", 0.9696, 0.5042, 0.628], ["O", 0.8142, 0.3027, 0.853], ["O", 0.2788, 0.2231, 0.8699], ["O", 0.8824, 0.259, 0.9643], ["O", 0.5811, 0.0584, 0.816], ["Si", 0.5363, 0.1781, 0.8097], ["Si", 0.4821, 0.9982, 0.9014], ["O", 0.479, 0.1424, 0.7781], ["O", 0.8249, 0.8558, 0.9012], ["O", 0.8756, 0.8496, 0.7469], ["O", 0.5309, 0.5602, 0.7353], ["O", 0.5788, 0.4618, 0.8442], ["O", 0.3146, 0.6132, 0.9634], ["O", 0.9591, 0.9891, 0.6323], ["Si", 0.2057, 0.7655, 0.8859], ["O", 0.4776, 0.5164, 0.7918], ["Hf", 0.5503, 0.0245, 0.7606], ["O", 0.1275, 0.1502, 0.9173], ["O", 0.0723, 0.7548, 0.8703], ["O", 0.0479, 0.1786, 0.7741], ["O", 0.8338, 0.1396, 0.6269], ["Si", 0.5196, 0.5771, 0.6581], ["O", 0.9282, 0.8779, 0.6927], ["O", 0.593, 0.6758, 0.8744], ["Si", 0.3197, 0.7224, 0.7437], ["Si", 0.0989, 0.7123, 0.9435], ["O", 0.3977, 0.5983, 0.671], ["O", 0.1071, 0.0663, 0.727], ["O", 0.2461, 0.2658, 0.8161], ["O", 0.0134, 0.0215, 0.963], ["O", 0.0114, 0.7746, 0.9291], ["Hf", 0.17, 0.2559, 0.7379], ["O", 0.3164, 0.9246, 0.8941], ["O", 0.2738, 0.4286, 0.7637], ["Si", 0.6109, 0.2745, 0.9282], ["O", 0.2919, 0.7106, 0.8686], ["O", 0.9148, 0.5679, 0.7393], ["O", 0.6043, 0.3719, 0.7231], ["O", 0.1167, 0.2644, 0.6269], ["Si", 0.301, 0.8019, 0.6391], ["O", 0.6987, 0.1639, 0.7367], ["O", 0.6164, 0.3291, 0.9599], ["Hf", 0.3846, 0.6027, 0.8724], ["O", 0.854, 0.3481, 0.7713], ["O", 0.7381, 0.6679, 0.7903], ["O", 0.1246, 0.457, 0.6803], ["Si", 0.8435, 0.5267, 0.6389], ["O", 0.4065, 0.8856, 0.7365], ["O", 0.2721, 0.7482, 0.6718], ["O", 0.007, 0.2762, 0.7247], ["O", 0.8676, 0.1809, 0.8095], ["Si", 0.4381, 0.5545, 0.7615], ["Hf", 0.022, 0.105, 0.8159], ["Hf", 0.2719, 0.4596, 0.8116], ["O", 0.5953, 0.0096, 0.9672], ["O", 0.5054, 0.1065, 0.9263], ["Hf", 0.8641, 0.172, 0.7649], ["O", 0.8582, 0.3465, 0.6942], ["O", 0.2843, 0.4762, 0.9068], ["O", 0.0077, 0.3171, 0.9145], ["Si", 0.8575, 0.2356, 0.9308], ["O", 0.4213, 0.6932, 0.7648], ["O", 0.7672, 0.3027, 0.9196], ["Si", 0.0454, 0.7069, 0.7513], ["O", 0.9008, 0.9234, 0.8005], ["O", 0.9833, 0.1557, 0.8561], ["O", 0.4763, 0.4944, 0.6287], ["O", 0.7994, 0.6834, 0.9641], ["O", 0.8586, 0.6704, 0.6217], ["O", 0.0877, 0.8236, 0.7268], ["Si", 0.5069, 0.4341, 0.7133], ["Hf", 0.1337, 0.2656, 0.8835], ["O", 0.1647, 0.6688, 0.916], ["Si", 0.7506, 0.8074, 0.8716], ["Hf", 0.8963, 0.4, 0.8134], ["Si", 0.637, 0.9464, 0.9412], ["O", 0.288, 0.6225, 0.7171], ["O", 0.5861, 0.072, 0.8751], ["Hf", 0.8595, 0.7818, 0.6575], ["O", 0.8206, 0.5408, 0.8793], ["O", 0.1758, 0.6852, 0.7594], ["Hf", 0.1731, 0.4846, 0.9379], ["O", 0.6641, 0.7276, 0.6538], ["O", 0.2921, 0.1652, 0.9623], ["O", 0.302, 0.6693, 0.6245], ["O", 0.8546, 0.6018, 0.6688], ["O", 0.1381, 0.0246, 0.8317], ["O", 0.6957, 0.3941, 0.6287], ["O", 0.0045, 0.7636, 0.7793], ["Si", 0.1579, 0.165, 0.9498], ["O", 0.6726, 0.3279, 0.8151], ["O", 0.7008, 0.9889, 0.7712], ["Si", 0.9709, 0.148, 0.6407], ["Si", 0.2677, 0.6068, 0.6833], ["Si", 0.9181, 0.6585, 0.8568], ["Hf", 0.6165, 0.6233, 0.8235], ["Si", 0.9864, 0.3182, 0.6917], ["O", 0.5531, 0.4928, 0.6818], ["Si", 0.279, 0.1672, 0.8389], ["O", 0.0324, 0.5552, 0.9591], ["O", 0.2299, 0.43, 0.8547], ["O", 0.5174, 0.8811, 0.9164], ["Si", 0.9994, 0.9041, 0.7231], ["O", 0.3418, 0.3254, 0.7153], ["O", 0.8305, 0.7453, 0.8508], ["Hf", 0.7314, 0.0948, 0.8448], ["O", 0.0973, 0.4585, 0.8082], ["O", 0.7314, 0.9154, 0.8519], ["O", 0.4243, 0.1687, 0.8333], ["O", 0.1748, 0.828, 0.6282], ["Hf", 0.6654, 0.3681, 0.8646], ["O", 0.5701, 0.3368, 0.9014], ["O", 0.9218, 0.5808, 0.8286], ["O", 0.4355, 0.6339, 0.8304], ["Si", 0.8784, 0.8006, 0.7793], ["O", 0.7776, 0.0673, 0.9252], ["O", 0.1639, 0.3126, 0.9619], ["O", 0.2105, 0.8289, 0.9642]]}, "structure_after_r2scan": {"lattice_angstrom": [[9.567, 5.524, 0.0], [-9.567, 5.524, 0.0], [0.0, 0.0, 47.584]], "sites_fractional": [["Ga", 0.9974, 0.4984, 0.59], ["Ga", 0.1609, 0.8264, 0.5908], ["Ga", 0.9953, 0.995, 0.5916], ["Ga", 0.1594, 0.3268, 0.5909], ["Ga", 0.3257, 0.6592, 0.5882], ["Ga", 0.331, 0.1634, 0.5836], ["Ga", 0.4945, 0.4981, 0.5921], ["Ga", 0.6645, 0.8317, 0.5836], ["Ga", 0.4928, 0.9913, 0.5938], ["Ga", 0.6691, 0.3363, 0.592], ["Ga", 0.8334, 0.6627, 0.585], ["Ga", 0.8298, 0.1657, 0.5902], ["N", 0.1607, 0.6636, 0.5748], ["N", 0.3311, 0.9959, 0.5767], ["N", 0.1619, 0.1597, 0.5761], ["N", 0.3273, 0.4918, 0.5766], ["N", 0.4973, 0.8304, 0.576], ["N", 0.4991, 0.3331, 0.5775], ["N", 0.6621, 0.6626, 0.5761], ["N", 0.8327, 0.9976, 0.5757], ["N", 0.6586, 0.1615, 0.5788], ["N", 0.8301, 0.4944, 0.5739], ["N", 0.001, 0.8363, 0.5759], ["N", 0.9965, 0.3311, 0.5761], ["Ga", 0.1646, 0.6657, 0.5349], ["Ga", 0.3332, 0.9977, 0.5353], ["Ga", 0.1646, 0.166, 0.5349], ["Ga", 0.332, 0.4983, 0.5357], ["Ga", 0.4983, 0.8335, 0.5348], ["Ga", 0.5022, 0.3352, 0.5354], ["Ga", 0.6655, 0.6649, 0.5345], ["Ga", 0.835, 0.0013, 0.5347], ["Ga", 0.6651, 0.166, 0.5368], ["Ga", 0.8336, 0.498, 0.5343], ["Ga", 0.002, 0.8354, 0.5352], ["Ga", 0.9999, 0.334, 0.5356], ["N", 0.0, 0.5, 0.5216], ["N", 0.1667, 0.8333, 0.5216], ["N", 0.0, 0.0, 0.5216], ["N", 0.1667, 0.3333, 0.5216], ["N", 0.3333, 0.6667, 0.5216], ["N", 0.3333, 0.1667, 0.5216], ["N", 0.5, 0.5, 0.5216], ["N", 0.6667, 0.8333, 0.5216], ["N", 0.5, 0.0, 0.5216], ["N", 0.6667, 0.3333, 0.5216], ["N", 0.8333, 0.6667, 0.5216], ["N", 0.8333, 0.1667, 0.5216], ["Ga", 0.0, 0.5, 0.4805], ["Ga", 0.1667, 0.8333, 0.4805], ["Ga", 0.0, 0.0, 0.4805], ["Ga", 0.1667, 0.3333, 0.4805], ["Ga", 0.3333, 0.6667, 0.4805], ["Ga", 0.3333, 0.1667, 0.4805], ["Ga", 0.5, 0.5, 0.4805], ["Ga", 0.6667, 0.8333, 0.4805], ["Ga", 0.5, 0.0, 0.4805], ["Ga", 0.6667, 0.3333, 0.4805], ["Ga", 0.8333, 0.6667, 0.4805], ["Ga", 0.8333, 0.1667, 0.4805], ["N", 0.1667, 0.6667, 0.467], ["N", 0.3333, 1.0, 0.467], ["N", 0.1667, 0.1667, 0.467], ["N", 0.3333, 0.5, 0.467], ["N", 0.5, 0.8333, 0.467], ["N", 0.5, 0.3333, 0.467], ["N", 0.6667, 0.6667, 0.467], ["N", 0.8333, 1.0, 0.467], ["N", 0.6667, 0.1667, 0.467], ["N", 0.8333, 0.5, 0.467], ["N", 0.0, 0.8333, 0.467], ["N", 1.0, 0.3333, 0.467], ["Ga", 0.1667, 0.6667, 0.4259], ["Ga", 0.3333, 1.0, 0.4259], ["Ga", 0.1667, 0.1667, 0.4259], ["Ga", 0.3333, 0.5, 0.4259], ["Ga", 0.5, 0.8333, 0.4259], ["Ga", 0.5, 0.3333, 0.4259], ["Ga", 0.6667, 0.6667, 0.4259], ["Ga", 0.8333, 1.0, 0.4259], ["Ga", 0.6667, 0.1667, 0.4259], ["Ga", 0.8333, 0.5, 0.4259], ["Ga", 0.0, 0.8333, 0.4259], ["Ga", 1.0, 0.3333, 0.4259], ["N", 0.0, 0.5, 0.4124], ["N", 0.1667, 0.8333, 0.4124], ["N", 0.0, 0.0, 0.4124], ["N", 0.1667, 0.3333, 0.4124], ["N", 0.3333, 0.6667, 0.4124], ["N", 0.3333, 0.1667, 0.4124], ["N", 0.5, 0.5, 0.4124], ["N", 0.6667, 0.8333, 0.4124], ["N", 0.5, 0.0, 0.4124], ["N", 0.6667, 0.3333, 0.4124], ["N", 0.8333, 0.6667, 0.4124], ["N", 0.8333, 0.1667, 0.4124], ["Ga", 0.0, 0.5, 0.3713], ["Ga", 0.1667, 0.8333, 0.3713], ["Ga", 0.0, 0.0, 0.3713], ["Ga", 0.1667, 0.3333, 0.3713], ["Ga", 0.3333, 0.6667, 0.3713], ["Ga", 0.3333, 0.1667, 0.3713], ["Ga", 0.5, 0.5, 0.3713], ["Ga", 0.6667, 0.8333, 0.3713], ["Ga", 0.5, 0.0, 0.3713], ["Ga", 0.6667, 0.3333, 0.3713], ["Ga", 0.8333, 0.6667, 0.3713], ["Ga", 0.8333, 0.1667, 0.3713], ["N", 0.1667, 0.6667, 0.3579], ["N", 0.3333, 1.0, 0.3579], ["N", 0.1667, 0.1667, 0.3579], ["N", 0.3333, 0.5, 0.3579], ["N", 0.5, 0.8333, 0.3579], ["N", 0.5, 0.3333, 0.3579], ["N", 0.6667, 0.6667, 0.3579], ["N", 0.8333, 1.0, 0.3579], ["N", 0.6667, 0.1667, 0.3579], ["N", 0.8333, 0.5, 0.3579], ["N", 0.0, 0.8333, 0.3579], ["N", 1.0, 0.3333, 0.3579], ["H", 0.3333, 1.0, 0.3364], ["H", 0.1667, 0.1667, 0.3364], ["H", 0.3333, 0.5, 0.3364], ["H", 0.5, 0.8333, 0.3364], ["H", 0.6667, 0.6667, 0.3364], ["H", 0.6667, 0.1667, 0.3364], ["H", 0.8333, 0.5, 0.3364], ["H", 0.0, 0.8333, 0.3364], ["H", 1.0, 0.3333, 0.3364], ["Ga", 0.0045, 0.5054, 0.9976], ["Ga", 0.1779, 0.8376, 0.0009], ["Ga", 0.0032, 0.0036, 0.0029], ["Ga", 0.1685, 0.3338, 0.0018], ["Ga", 0.3336, 0.666, 0.9998], ["Ga", 0.335, 0.1689, 0.9998], ["Ga", 0.5024, 0.5027, 0.0062], ["Ga", 0.6684, 0.838, 0.9971], ["Ga", 0.5114, 0.0037, 0.9998], ["Ga", 0.6669, 0.3356, 0.9976], ["Ga", 0.834, 0.6679, 0.0003], ["Ga", 0.8364, 0.1781, 0.9989], ["N", 0.1691, 0.667, 0.0142], ["N", 0.3443, 0.007, 0.0129], ["N", 0.169, 0.1686, 0.0151], ["N", 0.3348, 0.4991, 0.0146], ["N", 0.5015, 0.8311, 0.013], ["N", 0.5016, 0.3352, 0.0136], ["N", 0.6678, 0.6727, 0.0136], ["N", 0.8336, 0.0053, 0.0121], ["N", 0.6711, 0.1756, 0.0139], ["N", 0.8355, 0.501, 0.0118], ["N", 0.0058, 0.8357, 0.0133], ["N", 0.0072, 0.3424, 0.014], ["Ga", 0.1663, 0.6657, 0.0545], ["Ga", 0.3355, 0.001, 0.0541], ["Ga", 0.1673, 0.1673, 0.0553], ["Ga", 0.3322, 0.5, 0.0554], ["Ga", 0.5002, 0.8327, 0.0539], ["Ga", 0.5005, 0.332, 0.0548], ["Ga", 0.668, 0.6694, 0.055], ["Ga", 0.8323, 0.0011, 0.0538], ["Ga", 0.6675, 0.1683, 0.0542], ["Ga", 0.834, 0.4991, 0.0535], ["Ga", 0.0012, 0.8333, 0.0545], ["Ga", 0.0007, 0.3351, 0.0544], ["N", 0.0, 0.5, 0.068], ["N", 0.1667, 0.8333, 0.068], ["N", 0.0, 0.0, 0.068], ["N", 0.1667, 0.3333, 0.068], ["N", 0.3333, 0.6667, 0.068], ["N", 0.3333, 0.1667, 0.068], ["N", 0.5, 0.5, 0.068], ["N", 0.6667, 0.8333, 0.068], ["N", 0.5, 0.0, 0.068], ["N", 0.6667, 0.3333, 0.068], ["N", 0.8333, 0.6667, 0.068], ["N", 0.8333, 0.1667, 0.068], ["Ga", 0.0, 0.5, 0.1092], ["Ga", 0.1667, 0.8333, 0.1092], ["Ga", 0.0, 0.0, 0.1092], ["Ga", 0.1667, 0.3333, 0.1092], ["Ga", 0.3333, 0.6667, 0.1092], ["Ga", 0.3333, 0.1667, 0.1092], ["Ga", 0.5, 0.5, 0.1092], ["Ga", 0.6667, 0.8333, 0.1092], ["Ga", 0.5, 0.0, 0.1092], ["Ga", 0.6667, 0.3333, 0.1092], ["Ga", 0.8333, 0.6667, 0.1092], ["Ga", 0.8333, 0.1667, 0.1092], ["N", 0.1667, 0.6667, 0.1226], ["N", 0.3333, 1.0, 0.1226], ["N", 0.1667, 0.1667, 0.1226], ["N", 0.3333, 0.5, 0.1226], ["N", 0.5, 0.8333, 0.1226], ["N", 0.5, 0.3333, 0.1226], ["N", 0.6667, 0.6667, 0.1226], ["N", 0.8333, 1.0, 0.1226], ["N", 0.6667, 0.1667, 0.1226], ["N", 0.8333, 0.5, 0.1226], ["N", 0.0, 0.8333, 0.1226], ["N", 1.0, 0.3333, 0.1226], ["Ga", 0.1667, 0.6667, 0.1637], ["Ga", 0.3333, 1.0, 0.1637], ["Ga", 0.1667, 0.1667, 0.1637], ["Ga", 0.3333, 0.5, 0.1637], ["Ga", 0.5, 0.8333, 0.1637], ["Ga", 0.5, 0.3333, 0.1637], ["Ga", 0.6667, 0.6667, 0.1637], ["Ga", 0.8333, 1.0, 0.1637], ["Ga", 0.6667, 0.1667, 0.1637], ["Ga", 0.8333, 0.5, 0.1637], ["Ga", 0.0, 0.8333, 0.1637], ["Ga", 1.0, 0.3333, 0.1637], ["N", 0.0, 0.5, 0.1772], ["N", 0.1667, 0.8333, 0.1772], ["N", 0.0, 0.0, 0.1772], ["N", 0.1667, 0.3333, 0.1772], ["N", 0.3333, 0.6667, 0.1772], ["N", 0.3333, 0.1667, 0.1772], ["N", 0.5, 0.5, 0.1772], ["N", 0.6667, 0.8333, 0.1772], ["N", 0.5, 0.0, 0.1772], ["N", 0.6667, 0.3333, 0.1772], ["N", 0.8333, 0.6667, 0.1772], ["N", 0.8333, 0.1667, 0.1772], ["Ga", 0.0, 0.5, 0.2183], ["Ga", 0.1667, 0.8333, 0.2183], ["Ga", 0.0, 0.0, 0.2183], ["Ga", 0.1667, 0.3333, 0.2183], ["Ga", 0.3333, 0.6667, 0.2183], ["Ga", 0.3333, 0.1667, 0.2183], ["Ga", 0.5, 0.5, 0.2183], ["Ga", 0.6667, 0.8333, 0.2183], ["Ga", 0.5, 0.0, 0.2183], ["Ga", 0.6667, 0.3333, 0.2183], ["Ga", 0.8333, 0.6667, 0.2183], ["Ga", 0.8333, 0.1667, 0.2183], ["N", 0.1667, 0.6667, 0.2318], ["N", 0.3333, 1.0, 0.2318], ["N", 0.1667, 0.1667, 0.2318], ["N", 0.3333, 0.5, 0.2318], ["N", 0.5, 0.8333, 0.2318], ["N", 0.5, 0.3333, 0.2318], ["N", 0.6667, 0.6667, 0.2318], ["N", 0.8333, 1.0, 0.2318], ["N", 0.6667, 0.1667, 0.2318], ["N", 0.8333, 0.5, 0.2318], ["N", 0.0, 0.8333, 0.2318], ["N", 1.0, 0.3333, 0.2318], ["H", 0.3333, 1.0, 0.2532], ["H", 0.1667, 0.1667, 0.2532], ["H", 0.3333, 0.5, 0.2532], ["H", 0.5, 0.8333, 0.2532], ["H", 0.6667, 0.6667, 0.2532], ["H", 0.6667, 0.1667, 0.2532], ["H", 0.8333, 0.5, 0.2532], ["H", 0.0, 0.8333, 0.2532], ["H", 1.0, 0.3333, 0.2532], ["Hf", 0.8922, 0.8423, 0.9393], ["Hf", 0.8147, 0.3893, 0.7293], ["O", 0.4461, 0.939, 0.6303], ["O", 0.9756, 0.1795, 0.6736], ["O", 0.6959, 0.8474, 0.9566], ["O", 0.9704, 0.4937, 0.6277], ["O", 0.8584, 0.3082, 0.8564], ["O", 0.2821, 0.2051, 0.8693], ["O", 0.8861, 0.269, 0.965], ["O", 0.5656, 0.0038, 0.8244], ["Si", 0.5345, 0.1252, 0.8137], ["Si", 0.4976, 0.0158, 0.9021], ["O", 0.4989, 0.1104, 0.7805], ["O", 0.8263, 0.844, 0.9018], ["O", 0.8861, 0.8213, 0.7469], ["O", 0.5458, 0.5491, 0.7348], ["O", 0.6095, 0.4405, 0.8436], ["O", 0.3258, 0.6163, 0.9634], ["O", 0.9643, 0.9862, 0.632], ["Si", 0.2275, 0.7701, 0.8851], ["O", 0.4961, 0.5012, 0.7913], ["Hf", 0.5661, 0.0343, 0.751], ["O", 0.1334, 0.1495, 0.9177], ["O", 0.0932, 0.7537, 0.8689], ["O", 0.0568, 0.1778, 0.7745], ["O", 0.837, 0.1354, 0.627], ["Si", 0.5312, 0.5762, 0.6597], ["O", 0.9536, 0.8643, 0.6932], ["O", 0.6088, 0.6647, 0.8713], ["Si", 0.3432, 0.7166, 0.7433], ["Si", 0.1116, 0.7165, 0.9429], ["O", 0.4231, 0.617, 0.6731], ["O", 0.104, 0.0579, 0.7285], ["O", 0.253, 0.2472, 0.8158], ["O", 0.0205, 0.0235, 0.9633], ["O", 0.0246, 0.7801, 0.9288], ["Hf", 0.182, 0.2499, 0.7389], ["O", 0.3352, 0.9314, 0.8925], ["O", 0.2901, 0.4233, 0.7641], ["Si", 0.6182, 0.2831, 0.9294], ["O", 0.3135, 0.7114, 0.8688], ["O", 0.9577, 0.5749, 0.7414], ["O", 0.6329, 0.3732, 0.7225], ["O", 0.1192, 0.2609, 0.6264], ["Si", 0.3014, 0.7962, 0.6399], ["O", 0.7371, 0.1771, 0.7325], ["O", 0.6266, 0.34, 0.9608], ["Hf", 0.4, 0.5976, 0.871], ["O", 0.8627, 0.3436, 0.7725], ["O", 0.7613, 0.6501, 0.7921], ["O", 0.1503, 0.4497, 0.6772], ["Si", 0.8455, 0.5167, 0.6393], ["O", 0.432, 0.8704, 0.7303], ["O", 0.2746, 0.742, 0.6724], ["O", 0.0324, 0.2844, 0.7238], ["O", 0.8681, 0.165, 0.8099], ["Si", 0.457, 0.5443, 0.7616], ["Hf", 0.0254, 0.0929, 0.8157], ["Hf", 0.2853, 0.4431, 0.811], ["O", 0.6077, 0.0144, 0.9676], ["O", 0.5089, 0.1148, 0.9281], ["Hf", 0.8715, 0.1696, 0.7654], ["O", 0.8923, 0.3662, 0.6932], ["O", 0.3015, 0.4785, 0.9065], ["O", 0.0195, 0.3256, 0.9153], ["Si", 0.8696, 0.2452, 0.9314], ["O", 0.4462, 0.6858, 0.763], ["O", 0.7728, 0.3053, 0.9199], ["Si", 0.0819, 0.7169, 0.7544], ["O", 0.9016, 0.9143, 0.7984], ["O", 0.9991, 0.151, 0.8559], ["O", 0.4829, 0.5032, 0.6293], ["O", 0.8093, 0.6844, 0.9637], ["O", 0.8638, 0.6621, 0.622], ["O", 0.1222, 0.8339, 0.7299], ["Si", 0.5211, 0.4204, 0.7138], ["Hf", 0.1472, 0.2604, 0.8826], ["O", 0.1838, 0.6778, 0.9158], ["Si", 0.7647, 0.8016, 0.871], ["Hf", 0.9125, 0.3899, 0.8156], ["Si", 0.6524, 0.9549, 0.9412], ["O", 0.2804, 0.6047, 0.718], ["O", 0.6098, 0.1107, 0.8779], ["Hf", 0.8759, 0.7763, 0.6582], ["O", 0.8455, 0.539, 0.8809], ["O", 0.2174, 0.7043, 0.7627], ["Hf", 0.1896, 0.4907, 0.9364], ["O", 0.681, 0.7222, 0.6564], ["O", 0.2998, 0.1701, 0.9625], ["O", 0.3029, 0.6645, 0.6249], ["O", 0.8592, 0.5912, 0.6693], ["O", 0.1316, 0.005, 0.8321], ["O", 0.6966, 0.3864, 0.6289], ["O", 0.0319, 0.7685, 0.7818], ["Si", 0.1641, 0.1675, 0.9501], ["O", 0.6805, 0.2664, 0.8223], ["O", 0.6939, 0.993, 0.7695], ["Si", 0.975, 0.1442, 0.6407], ["Si", 0.2801, 0.6049, 0.6839], ["Si", 0.9349, 0.6527, 0.8574], ["Hf", 0.6323, 0.5996, 0.8243], ["Si", 0.0096, 0.3221, 0.6909], ["O", 0.5488, 0.4737, 0.6815], ["Si", 0.2781, 0.1431, 0.8386], ["O", 0.0431, 0.5598, 0.9584], ["O", 0.2466, 0.4222, 0.8545], ["O", 0.5377, 0.8998, 0.9157], ["Si", 0.0158, 0.8931, 0.7246], ["O", 0.3594, 0.3038, 0.7185], ["O", 0.848, 0.7405, 0.8511], ["Hf", 0.7431, 0.0949, 0.8462], ["O", 0.108, 0.4395, 0.8089], ["O", 0.7496, 0.9195, 0.8542], ["O", 0.4137, 0.1313, 0.8319], ["O", 0.1736, 0.8209, 0.6289], ["Hf", 0.6938, 0.3544, 0.8683], ["O", 0.5836, 0.3482, 0.9026], ["O", 0.9308, 0.5689, 0.8292], ["O", 0.4491, 0.6149, 0.8294], ["Si", 0.8939, 0.7876, 0.7803], ["O", 0.7965, 0.0765, 0.9266], ["O", 0.1687, 0.3143, 0.962], ["O", 0.2209, 0.8317, 0.9642]]}, "definitions": "The barrier for holes is the channel's valence edge less the insulator's, and that for electrons is the insulator's conduction edge less the channel's. By our own rule, the glass's valence edge passes over one filled level for every 20 anions, which in oxides usually puts it 0.2 to 0.7 eV under the highest, and with nitrogen can put it further. Its conduction edge passes over up to as many empty levels that are spread over fewer than ten atoms.", "run_times": ["r²SCAN and HSE06 on the channel's crystal (4 atoms): 11 s on 16 vCPUs (Intel Xeon).", "melt, quench and vibrations of the glass with PET-MAD, 6 runs (105 atoms): 2,410 to 2,754 s each on 4 vCPUs (AMD EPYC).", "r²SCAN relaxation of the glass in the DFT code, 6 runs (105 atoms): 123 to 707 s each on 16 vCPUs (AMD EPYC, Intel Xeon).", "levels of the glass in the DFT code, once with HSE06 and twice with dielectric-dependent PBE0, 6 runs (105 atoms): 325 to 522 s each on 16 vCPUs (AMD EPYC).", "melt and quench of the insulator on the channel with PET-MAD, 10 runs (291 atoms): 1,073 to 6,388 s each on 16 vCPUs (AMD EPYC, Intel Xeon).", "r²SCAN relaxation of the stack in the DFT code, 10 runs (381 atoms): 471 to 1,426 s each on 16 vCPUs (AMD EPYC, Intel Xeon)."]}